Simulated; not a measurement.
{"formula": "Mg2GeO4", "space_group": "Imma", "property": "point defect", "of": {"defect": "Sm on Mg's site", "site": ["Mg", "4e", 0, 0.25, 0.6396]}, "method": {"name": "r²SCAN supercell at one k-point, searched from several starting structures in PBEsol, corrected for its size, and set against HSE06's band edges, with the 4f electrons of Sm held in the core, as many as Sm³⁺ has", "program": "VASP 6.6.1, with our DFT code for the band edges and the permittivity, and pydefect 0.10.1 for the correction", "known_error": "This sort of defect wasn't checked systematically, but donors' levels deeper than 0.1 eV were 0.4 eV from measured ones on average, and anion vacancies' 0.6 eV; any level at which the 4f shell of Sm gains or loses an electron is missing, and so is any charge that needs one; formation energies were 0.5 eV off for Schottky and Frenkel pairs, nearly all in halides, and a like calculation of neutral oxygen vacancies was 0.8 eV off."}, "notes": ["Charges from +1 to −1 were calculated, in a supercell of 84 atoms whose images lie 10.2 Å apart. There, at one mean-value k-point, away from Γ, VASP relaxed twelve defect structures with PBEsol, and then, with r²SCAN, the best at each charge that the defect held. A relaxation stops, often at its first step in the second functional, once it is predicted to gain under 4 meV more in the first or 8 meV in the second, and that gain is counted. One that runs out of steps may have up to 50 meV left. The size correction (after Kumagai and Oba) uses a static permittivity of 7.1 to 12.8 by axis. Of two sites it is on the one that is lowest at a charge of +1, by 1.27 eV in PBEsol. Its other charges were started only there, and on another site its levels may differ.", "The remaining notes are on the crystal's structure and ground state.", "The gap in r²SCAN is typically 20 to 30% too narrow, by our tests."], "caution": "Some of these results are doubtful; see the notes after them.", "structure": {"cell": {"a": 5.891, "b": 5.871, "c": 8.355}, "sites": [["Mg", "4c", 0.25, 0.25, 0.25], ["Mg", "4e", 0, 0.25, 0.6396], ["Ge", "4a", 0, 0, 0], ["O", "8h", 0, 0.0141, 0.2208], ["O", "8i", 0.2221, 0.25, 0.0007]], "relaxed_in": "r²SCAN", "starting_structure": "a guess, made by putting other elements into another crystal's structure, and relaxing or resizing it with learned potentials"}, "values": {"host_band_gap_eV": 4.93, "stable_charges": null, "transition_levels": [{"charges": "+1/0", "above_valence_band_eV": null, "below_conduction_band_eV": null}, {"charges": "0/-1", "above_valence_band_eV": null, "below_conduction_band_eV": null}], "formation_energy_with_fermi_level_at_valence_band_top_eV": {"+1": -1.6, "0": null, "-1": 8.18}, "formation_energy_with_fermi_level_in_mid_gap_eV": 0.87, "growth_for_these_energies": {"favours_the_defect": "most", "chemical_potentials_from_elements_at_0_K_eV": {"Sm": -5.5, "Mg": -3.26}, "in_equilibrium_with": ["the phases into which the crystal would decompose, in its place", "elemental Ge", "solid MgGeO₃ from the Materials Project", "solid Mg₁₄Ge₅O₂₄ from the Materials Project", "solid Sm₂Ge₂O₇ from the Materials Project"]}, "unpaired_electrons_outside_4f_shells": {"+1": 0, "0": 1, "-1": 0}}, "ground_state": {"method": "r²SCAN", "program": "our DFT code", "energy_above_hull_meV_per_atom": 52, "magnetic_order": "none"}, "notes_on_the_results": {"notes": ["Aligned by the mean electrostatic potential, HSE06's valence-band top lies 0.87 eV below r²SCAN's, and its conduction-band bottom 0.27 eV above r²SCAN's, whose gap is 3.78 eV with the supercell's settings. Unless it is said below, a deep level stays put while those edges move, so its depth changes by that edge's shift.", "At a charge of +1, it has 4 O at 2.11 to 2.17 Å, where Mg had 4 O at 1.94 to 2.01 Å. At a charge of −1, it has 5 O at 2.14 to 2.35 Å, where Mg had 4 O at 1.94 to 2.01 Å, and lies 0.4 Å off the site, and one O atom has moved 1.0 Å towards the defect's site. At a charge of 0 the defect has the localised electron. 38% of its orbital is on one Ge, with 51% in all on six O nearby. The Ge's 6 bonds to O, of 1.83 to 1.98 Å, lengthen by between 0.10 and 0.23 Å.", "These energies put the crystal 34 meV per atom above its competing phases of other formulas, so it is taken as level with them, which narrows the chemical potentials' range or fixes them.", "The 4f electrons of Sm are held in the core, so any band edge, level or trapping that they would bring is left out. At a charge of −1 the extra electrons spread widely from each of the search's usual starting structures that settled in PBEsol, whose conduction band lies too low. So four distorted starting structures were relaxed again at a k-point where that band lies 0.85 eV higher. The lowest structure that kept those electrons localised was relaxed in r²SCAN at the usual k-point, and kept them there too.", "These further numbers aren't settled. The distortion that traps the electron costs 1.70 eV, so that its light would peak at 3.16 eV.", "At a charge of 0 the electron is loosely trapped. In our tests such ones came out up to 1.1 eV deeper than in HSE06, so that charge's energy and levels aren't settled.", "These numbers aren't settled, and are only for information. The charges that came out stable are +1, 0 and −1. With the Fermi level at the valence-band top, the formation energy came out at 3.27 eV at a charge of 0. A localised carrier's energy is from an orbital of the distorted cell without it, and moves with its band edge from r²SCAN to HSE06. Counted from the valence-band top, the runs put the level (+1/0) at 4.86 eV and the level (0/−1) at 4.92 eV.", "O₂ is taken as no richer than at 1000 K and 1 bar, and all else is at 0 K. With the Fermi level less than 1.60 eV above the valence-band top its energy is below zero, so it would form until it had pushed the Fermi level back.", "Only the nearest neighbours are listed, so longer bonds may be left out. HSE06 often makes so wide a gap too narrow, by a few tenths of an eV or, in the widest, by over 2 eV, so levels may lie further from one edge or both than is given, and one just inside the true gap may be missed. The edges' error also passes into the formation energies of charged states, and of those with a shallow or localised carrier.", "The remaining notes are on the crystal's structure and ground state.", "The crystal lies 52 meV per atom above another structure of this formula, a measured one (COD 9010486) in space group Fd-3m."]}, "run_times": {"this_property": ["Our DFT code, r²SCAN single point (14 atoms, 72 k-points): 4 s on 4 vCPUs (AMD EPYC).", "Our DFT code, HSE06 single point with band energies (14 atoms, 48 k-points, bands at 2 k-points): 36 s on 16 vCPUs (AMD EPYC).", "Our DFT code, r²SCAN single point with band energies (14 atoms, 5×5×5 k-mesh, bands at 4 k-points): 5 s on 4 vCPUs (AMD EPYC).", "Our DFT code, r²SCAN DFPT Γ-point phonons, permittivity and Born charges with their ground state (14 atoms, 72 k-points, further k-points of its own for the field's response): 20 s on 16 vCPUs (AMD EPYC).", "pydefect, finite-size charge corrections, 18 runs: 2 to 3 s each on 4 vCPUs (Intel Xeon), summing to 39 s.", "Its runs, timed or not, include those on the perfect crystal, and any on an element, but not those behind its hull of competing phases."]}}